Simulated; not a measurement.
{"formula": "Tl2S3", "space_group": "Cmc2_1", "property": "band gap", "method": {"name": "HSE06, without phonons or spin–orbit coupling, but for the values that name the coupling", "program": "dft", "known_error": "In our tests on 150 semiconductors to which it gave 1 to 4 eV, HSE06 missed the measured gap by 0.3 eV on average, and was up to about 1 eV too narrow in ionic ones."}, "notes": ["HSE06's band edges were sought on its k-mesh, at points where the ground state's bands lie at or near their edges, and where its own levels pointed to a narrower gap. So a place that symmetry doesn't fix is usually taken from those bands, and is only rough.", "The change that spin–orbit coupling makes to the gap is from HSE06 made self-consistent with it.", "In our tests on 16 gaps under 4 eV, HSE06 with the coupling was 0.2 eV narrower than measured on average, and it can be 1 eV narrower in an ionic crystal.", "Coordinates of k are in the reciprocal axes of the conventional cell."], "structure": {"cell": {"a": 6.942, "b": 10.314, "c": 7.269}, "sites": [["Tl", "4a", 0, 0.0722, 0], ["Tl", "4a", 0, 0.4074, 0.1892], ["S", "4a", 0, 0.2806, 0.6382], ["S", "8b", 0.2357, 0.3176, 0.8079]], "relaxed_in": "r²SCAN+rVV10", "starting_structure": "a calculated one, made by putting other elements into a structure from the Materials Project or the Crystallography Open Database and relaxing it with the learned potential PET-OMat"}, "values": {"band_gap_eV": 1.27, "gap_type": "indirect", "valence_top_at": "near k = (0, 1, 0.27)", "conduction_bottom_at": "zone-boundary point k = (0, 1, 0)", "least_direct_gap_eV": 1.31, "least_direct_gap_at": "zone-boundary point k = (0, 1, 0)", "band_gap_with_spin_orbit_eV": 1.17, "least_direct_gap_with_spin_orbit_eV": 1.21}, "ground_state": {"method": "r²SCAN+rVV10", "program": "dft", "energy_above_hull_meV_per_atom": 14, "band_gap_eV": 0.85, "band_gap_with_spin_orbit_eV": 0.76, "magnetic_order": "none"}, "notes_on_the_results": {"notes": ["At their nearest, the two edges' k-points lie 0.23 Å⁻¹ apart."]}, "run_times": {"this_property": ["HSE06 single point with band energies, 2 runs (10 atoms): 10 s (3×3×3 k-mesh, bands at 2 k-points) and 26 s (64 k-points, bands at 3 k-points) on 16 vCPUs (AMD EPYC).", "HSE06+SOC single point with band energies (10 atoms, 3×3×3 k-mesh, bands at 2 k-points): 84 s on 16 vCPUs (AMD EPYC).", "Together these used 32 vCPU-minutes."]}}